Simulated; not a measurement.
{"formula": "ScTi3Zn4", "space_group": "P4/mmm", "property": "relaxed structure and formation energy", "method": {"name": "r²SCAN", "program": "dft", "known_error": "On alloys and other crystals with few anions or none in our tests, it missed measured formation enthalpies by 0.05 eV per atom and volumes by 1.5% on average. Its competing phases and elements may have used any of our builds. Put on one zero, their energies agreed within 0.13 meV per atom in nine of ten, but about one magnetic run in fifty ended in another state."}, "notes": ["A learned potential took the relaxation's first steps, and DFT finished it. No distortion of lower symmetry was looked for, except any that an order of spins or orbitals brings, so the crystal may be unstable against one.", "The hull is built from a list of measured and predicted phases of these elements, in the same method. Most of those were relaxed by a learned potential and then loosely by DFT, which in a few left the potential's cell as it was.", "In our tests the cohesive energies of 22 transition metals missed by 0.4 eV per atom on average, and a compound carries its elements' errors in proportion.", "The states at the Fermi level are averaged over about 0.1 eV.", "A label such as Ti1 counts that element's sites, in the structure's order.", "The formation energy is relative to hcp Sc (ferromagnetic in r²SCAN, unlike the real metal; the moments lower that metal by about 40 meV per Sc atom), ω-Ti (lower in r²SCAN than its usual form) and hcp Zn.", "Our list of phases has no other structure of this formula, so none was compared.", "r²SCAN can give a metal moments that are too large, or that the real one lacks, and can choose the wrong order."], "caution": "Some of these results are doubtful; see the notes after them.", "structure": {"cell": {"a": 4.528, "c": 6.316}, "sites": [["Sc", "1a", 0, 0, 0], ["Ti", "1b", 0, 0, 0.5], ["Ti", "1c", 0.5, 0.5, 0], ["Ti", "1d", 0.5, 0.5, 0.5], ["Zn", "4i", 0, 0.5, 0.2602]], "relaxed_in": "r²SCAN", "before_relaxation": {"source": "a calculated one from the Alexandria database", "space_group": "P4/mmm", "cell": {"a": 4.51, "c": 6.425}, "sites": [["Sc", "1a", 0, 0, 0], ["Ti", "1b", 0, 0, 0.5], ["Ti", "1c", 0.5, 0.5, 0], ["Ti", "1d", 0.5, 0.5, 0.5], ["Zn", "4i", 0, 0.5, 0.2588]]}}, "values": {"formation_energy_eV_per_atom": -0.262, "energy_above_hull_meV_per_atom": 37, "cohesive_energy_eV_per_atom": 3.26, "band_gap_eV": 0.0, "states_at_fermi_level_per_eV_per_atom": 0.33, "unenhanced_sommerfeld_coefficient_mJ_per_K2_per_mol_of_atoms": 0.77, "density_g_per_cm3": 5.77, "volume_Å3_per_atom": 16.19, "magnetic_order": "antiferromagnetic", "kind_of_order_is_decided_in_this_method": true, "net_moment_μB_per_formula_unit": 0.0, "dimensions_of_bonding": 3, "is_polar": false, "nearest_neighbours_Å": {"Ti–Zn": 2.72, "Sc–Zn": 2.8}, "neighbours": {"Sc": "8 Zn at 2.80 Å and 6 Ti (2 at 3.16 and 4 at 3.20 Å)", "Ti1": "8 Zn at 2.72 Å, 2 Sc at 3.16 Å and 4 Ti at 3.20 Å", "Ti2": "8 Zn at 2.80 Å, 2 Ti at 3.16 Å and 4 Sc at 3.20 Å", "Ti3": "8 Zn at 2.72 Å and 6 Ti (2 at 3.16 and 4 at 3.20 Å)", "Zn": "6 Ti (4 at 2.72 and 2 at 2.80 Å), 2 Sc at 2.80 Å and 6 Zn (1 at 3.03, 4 at 3.20 and 1 at 3.29 Å)"}, "lowest_mixture_of_other_formulas": [{"formula": "TiZn", "space_group": "P4/mmm", "share_of_atoms": 0.75, "formation_energy_eV_per_atom": -0.263, "structure_is_by_analogy": true}, {"formula": "ScZn", "space_group": "Pm-3m", "share_of_atoms": 0.25, "formation_energy_eV_per_atom": -0.407, "structure_is_from": "the Materials Project"}], "energy_above_that_mixture_meV_per_atom": 37}, "notes_on_the_results": {"notes": ["In its magnetic order, a distortion strains the crystal by up to 1.6%, which is averaged out in the structure that is given."]}, "run_times": {"relaxation_and_ground_state": ["The learned potential PET-MAD, first guess at the structure, which DFT may not use (8 atoms): 16 s on 4 vCPUs (AMD EPYC).", "r²SCAN single point (8 atoms, 64 k-points, spin-polarised): 2.0 min on 4 vCPUs (AMD EPYC).", "r²SCAN single point (16 atoms, 128 k-points, spin-polarised, light settings): 22 s on 16 vCPUs (AMD EPYC).", "r²SCAN relaxation, 2 runs (spin-polarised): 11 s (8 atoms, 294 k-points, 5 steps) and 24 s (16 atoms, 150 k-points, 6 steps) on 16 vCPUs (AMD EPYC).", "r²SCAN single point, 6 runs: from 9 s (8 atoms, 256 k-points, light settings) to 35 s (16 atoms, 128 k-points, spin-polarised, light settings) on 4 vCPUs (AMD EPYC), summing to 2.2 min.", "r²SCAN single point, 6 runs (spin-polarised): from 10 s (16 atoms, 128 k-points, light settings) to 26 s (32 atoms, 64 k-points, light settings) on 16 vCPUs, summing to 96 s.", "r²SCAN single point with band energies (16 atoms, 360 k-points, bands at 180 k-points, spin-polarised): 35 s on 16 vCPUs (AMD EPYC).", "Together these used 68 vCPU-minutes."]}}